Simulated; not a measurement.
{"material": "amorphous Be₀.₇Nb₀.₃O₁.₄₅ on Si", "family": "amorphous insulators on silicon, germanium and other cubic channels", "design": {"channel": "Si", "host": "Be", "guest": "Nb", "share": 0.3, "nitrogen": 0}, "what": "one periodic stack of amorphous Be₀.₇Nb₀.₃O₁.₄₅ and Si(001), with two interfaces", "formula": "Be37Nb16O93Si88", "method": "A stack is periodic, with two abrupt interfaces on Si(001), and has no native oxide, interlayer, hydrogen or fixed charge. The insulator has just enough extra anions to take the electrons of the faces' cut bonds. The insulator was melted and quenched between the faces by the learned potential PET-MAD, with every mass set to 25 u, under restraints that keep the channel whole, its back bonds free of anions, the anions apart and the film unpolarised. Then r²SCAN relaxed it for up to about eight steps at one k-point, with the channel's inner planes held, and lined up the two sides by the potentials at their atoms. The insulator's edges are medians over 6 cells of the glass alone, which PET-MAD quenched and r²SCAN relaxed. They are from PBE0 with 1/ε∞ of exact exchange, in one snapshot of PET-MAD's zero-point and 300 K vibrations. The channel's edges are HSE06's at r²SCAN's lattice, with the valence edge raised as spin–orbit coupling raises r²SCAN's. The code is our DFT code, but for the channel's lattice and spin–orbit shift and the glass's ε∞, which are VASP's.", "check_against_measurements": {"summary": "This method failed its check, against internal photoemission from one group on 12 channels and photoemission from seven groups on silicon. Between channels, a change in the insulator's conduction edge over the channel's valence edge was 0.68 eV off (root mean square), where 0.5 was allowed and predicting no change gives 0.70. A change of insulator was 0.69 eV off for electrons, against 0.64, and 0.87 for holes, against 0.92. Without silica, both were about twice as far off as predicting no change. Against internal photoemission, the conduction edges of insulators other than silica lay 0.5 eV too low on silicon, on average, and 0.5 eV too high on germanium. Barriers for holes were 0.7 eV too high on average, and Al₂O₃'s and HfO₂'s on silicon 0.9 to 2.3 eV too high. Nine of the alloy channels weren't compared, SiGe among them. The channel's gap, which the barrier for electrons subtracts, is unchecked, as are the density, the permittivity and the bonds.", "properties": {}}, "caveats": ["The potential feels no long-range field, and it sets where the ions near the interface end up, and so the interface's dipole. Melting eight pairs again in r²SCAN moved their mean barriers by up to 0.7 eV, and the standard errors leave that out.", "A stack has a gap if r²SCAN gives it over 0.3 eV at its one k-point. The others are averaged in, and the mean is unsound if they are the majority.", "By our own rule, a cell is partly crystallised if its cations' strongest Bragg peak is over half a perfect crystal's. Glassy ones have 0.15 to 0.4 of it, and some lie between.", "The hybrid's gaps of these glasses can miss those of real films by about 2 eV either way. Silica's is 9.9 eV against a measured 8.9 (Afanas'ev and Stesmans, 2000)."], "this_stack": {"electron_barrier_ev": 0.543, "hole_barrier_ev": 4.38, "r2scan_gap_at_one_k_point_ev": 0.384}, "mean_of_all_stacks": {"electron_barrier_ev": null, "hole_barrier_ev": null, "percent_with_a_gap": 20.0}, "partly_crystallised": false, "strongest_bragg_peak_of_the_cations": 0.157, "mean_atom_of_the_channel_faces": {"bonds_to_insulator_anions": 2.0, "bonds_to_insulator_cations": 0.062, "bonds_along_the_face": 0.0, "share_with_under_four_bonds": 0.0}, "largest_force_left_ev_angstrom": 0.092, "quench_ps": 13.8, "structure_from_learned_potential": {"lattice_angstrom": [[10.88, 0.0, 0.0], [0.0, 10.88, 0.0], [0.0, 0.0, 30.229]], "sites_fractional": [["Si", 0.9713, 0.9667, 0.4547], ["Si", 0.2622, 0.2788, 0.4507], ["Si", 0.9667, 0.4797, 0.4506], ["Si", 0.2596, 0.762, 0.4504], ["Si", 0.4622, 0.9696, 0.4478], ["Si", 0.7778, 0.2615, 0.4446], ["Si", 0.4804, 0.4792, 0.4494], ["Si", 0.7509, 0.7701, 0.4527], ["Si", 0.1199, 0.3815, 0.4056], ["Si", 0.3622, 0.1248, 0.407], ["Si", 0.1168, 0.8696, 0.4067], ["Si", 0.375, 0.6259, 0.4056], ["Si", 0.6242, 0.3704, 0.4055], ["Si", 0.8834, 0.1152, 0.4044], ["Si", 0.6191, 0.8769, 0.4046], ["Si", 0.8634, 0.6274, 0.4074], ["Si", 0.0026, 0.2489, 0.3603], ["Si", 0.242, 0.9974, 0.3611], ["Si", 0.9957, 0.7447, 0.361], ["Si", 0.2485, 0.5018, 0.3604], ["Si", 0.4963, 0.2446, 0.3612], ["Si", 0.7478, 0.0006, 0.36], ["Si", 0.4998, 0.748, 0.3598], ["Si", 0.7464, 0.4996, 0.3605], ["Si", 0.125, 0.125, 0.3149], ["Si", 0.375, 0.375, 0.3149], ["Si", 0.125, 0.625, 0.3149], ["Si", 0.375, 0.875, 0.3149], ["Si", 0.625, 0.125, 0.3149], ["Si", 0.875, 0.375, 0.3149], ["Si", 0.625, 0.625, 0.3149], ["Si", 0.875, 0.875, 0.3149], ["Si", 0.0, 0.0, 0.2699], ["Si", 0.25, 0.25, 0.2699], ["Si", 0.0, 0.5, 0.2699], ["Si", 0.25, 0.75, 0.2699], ["Si", 0.5, 0.0, 0.2699], ["Si", 0.75, 0.25, 0.2699], ["Si", 0.5, 0.5, 0.2699], ["Si", 0.75, 0.75, 0.2699], ["Si", 0.125, 0.375, 0.2249], ["Si", 0.375, 0.125, 0.2249], ["Si", 0.125, 0.875, 0.2249], ["Si", 0.375, 0.625, 0.2249], ["Si", 0.625, 0.375, 0.2249], ["Si", 0.875, 0.125, 0.2249], ["Si", 0.625, 0.875, 0.2249], ["Si", 0.875, 0.625, 0.2249], ["Si", 0.0, 0.25, 0.18], ["Si", 0.25, 0.0, 0.18], ["Si", 0.0, 0.75, 0.18], ["Si", 0.25, 0.5, 0.18], ["Si", 0.5, 0.25, 0.18], ["Si", 0.75, 0.0, 0.18], ["Si", 0.5, 0.75, 0.18], ["Si", 0.75, 0.5, 0.18], ["Si", 0.125, 0.125, 0.135], ["Si", 0.375, 0.375, 0.135], ["Si", 0.125, 0.625, 0.135], ["Si", 0.375, 0.875, 0.135], ["Si", 0.625, 0.125, 0.135], ["Si", 0.875, 0.375, 0.135], ["Si", 0.625, 0.625, 0.135], ["Si", 0.875, 0.875, 0.135], ["Si", 0.0057, 0.0001, 0.0897], ["Si", 0.2518, 0.2447, 0.0889], ["Si", 0.0087, 0.4934, 0.0891], ["Si", 0.2506, 0.7466, 0.0883], ["Si", 0.5063, 0.9952, 0.0919], ["Si", 0.7582, 0.2434, 0.0893], ["Si", 0.5007, 0.503, 0.0894], ["Si", 0.7523, 0.7435, 0.09], ["Si", 0.1299, 0.3654, 0.0412], ["Si", 0.383, 0.1148, 0.0468], ["Si", 0.132, 0.8799, 0.0436], ["Si", 0.3738, 0.6218, 0.0414], ["Si", 0.6385, 0.3804, 0.048], ["Si", 0.8842, 0.1176, 0.0422], ["Si", 0.6266, 0.8705, 0.0469], ["Si", 0.8838, 0.6202, 0.0457], ["Si", 0.9924, 0.2544, 0.9936], ["Si", 0.2871, 0.9744, 0.9979], ["Si", 0.9803, 0.7736, 0.0039], ["Si", 0.2747, 0.4679, 0.9961], ["Si", 0.4987, 0.2622, 0.0101], ["Si", 0.7671, 0.9741, 0.0012], ["Si", 0.491, 0.7639, 0.9999], ["Si", 0.7895, 0.4709, 0.0009], ["O", 0.1276, 0.087, 0.5826], ["Be", 0.1489, 0.2666, 0.6955], ["Be", 0.1859, 0.9555, 0.8352], ["O", 0.9661, 0.4364, 0.9111], ["Be", 0.5698, 0.6536, 0.518], ["Be", 0.3829, 0.539, 0.8186], ["Be", 0.4799, 0.2119, 0.8079], ["O", 0.5515, 0.4646, 0.5867], ["O", 0.9037, 0.6796, 0.7206], ["O", 0.2036, 0.2497, 0.4973], ["O", 0.8788, 0.3542, 0.9886], ["O", 0.0488, 0.7232, 0.9598], ["Nb", 0.6069, 0.1382, 0.5267], ["O", 0.1062, 0.8282, 0.7313], ["O", 0.0318, 0.0187, 0.4987], ["O", 0.3001, 0.5521, 0.6203], ["Be", 0.5527, 0.5025, 0.7108], ["O", 0.1953, 0.1402, 0.7339], ["Nb", 0.7656, 0.2219, 0.8391], ["O", 0.2835, 0.3362, 0.7036], ["O", 0.3932, 0.3661, 0.9918], ["Be", 0.6209, 0.5771, 0.9434], ["Be", 0.5479, 0.0464, 0.8649], ["Be", 0.1242, 0.6126, 0.5202], ["O", 0.5228, 0.478, 0.8001], ["O", 0.3632, 0.2979, 0.9123], ["Be", 0.5275, 0.4203, 0.5392], ["Be", 0.1764, 0.327, 0.5379], ["Be", 0.1022, 0.0784, 0.9281], ["Nb", 0.9787, 0.7715, 0.6095], ["O", 0.5607, 0.9477, 0.8263], ["O", 0.5013, 0.6883, 0.5621], ["O", 0.1605, 0.3838, 0.8774], ["O", 0.8967, 0.7529, 0.8717], ["O", 0.6023, 0.5507, 0.6578], ["O", 0.8796, 0.2615, 0.7787], ["Be", 0.0297, 0.3109, 0.8959], ["O", 0.0009, 0.5331, 0.4999], ["O", 0.0229, 0.4499, 0.813], ["O", 0.977, 0.9265, 0.5803], ["O", 0.9705, 0.2283, 0.8549], ["O", 0.534, 0.3599, 0.7214], ["Be", 0.5264, 0.8018, 0.6925], ["Nb", 0.763, 0.6475, 0.6931], ["O", 0.0478, 0.4899, 0.6283], ["O", 0.9012, 0.9011, 0.7566], ["O", 0.8119, 0.4541, 0.5752], ["O", 0.6484, 0.0326, 0.7401], ["O", 0.1291, 0.7338, 0.6422], ["Be", 0.7461, 0.1499, 0.6136], ["O", 0.7034, 0.0387, 0.9606], ["O", 0.1791, 0.4914, 0.5461], ["O", 0.7968, 0.5573, 0.8214], ["Nb", 0.9875, 0.4714, 0.5662], ["Nb", 0.0669, 0.9982, 0.7416], ["Be", 0.0903, 0.153, 0.8354], ["O", 0.7992, 0.0442, 0.8207], ["Nb", 0.0245, 0.0582, 0.6366], ["Nb", 0.7029, 0.4275, 0.623], ["O", 0.8651, 0.8629, 0.9895], ["O", 0.987, 0.8998, 0.662], ["O", 0.7539, 0.5168, 0.9501], ["Nb", 0.4639, 0.6227, 0.616], ["Be", 0.1915, 0.2046, 0.6029], ["Be", 0.0992, 0.4987, 0.9096], ["Be", 0.2846, 0.0734, 0.6989], ["O", 0.6664, 0.7869, 0.6943], ["Be", 0.5667, 0.3658, 0.7712], ["O", 0.4245, 0.576, 0.714], ["O", 0.4224, 0.116, 0.7009], ["O", 0.8697, 0.3687, 0.4626], ["O", 0.8363, 0.6999, 0.6296], ["Be", 0.6141, 0.1136, 0.9333], ["O", 0.4808, 0.0334, 0.9151], ["O", 0.6831, 0.2665, 0.632], ["O", 0.8276, 0.4693, 0.6674], ["O", 0.6679, 0.5624, 0.7382], ["O", 0.5517, 0.2338, 0.9596], ["O", 0.9649, 0.1077, 0.7098], ["O", 0.524, 0.2812, 0.5325], ["Nb", 0.4461, 0.853, 0.7934], ["O", 0.433, 0.139, 0.8467], ["O", 0.0462, 0.2144, 0.9436], ["O", 0.5181, 0.0213, 0.4954], ["O", 0.2634, 0.4858, 0.7923], ["O", 0.1996, 0.6982, 0.4923], ["O", 0.5943, 0.6238, 0.8691], ["O", 0.2425, 0.0538, 0.9533], ["Be", 0.162, 0.403, 0.8239], ["O", 0.4589, 0.7592, 0.6505], ["Be", 0.8275, 0.4342, 0.9139], ["O", 0.6707, 0.7763, 0.788], ["O", 0.2585, 0.3109, 0.5826], ["O", 0.1608, 0.8491, 0.8662], ["Be", 0.9834, 0.7661, 0.7503], ["O", 0.3649, 0.8647, 0.4644], ["O", 0.6714, 0.0805, 0.5784], ["O", 0.3074, 0.9344, 0.8066], ["O", 0.4288, 0.6884, 0.8055], ["O", 0.0284, 0.6665, 0.563], ["O", 0.5261, 0.5185, 0.5008], ["O", 0.1404, 0.1967, 0.6505], ["Be", 0.2534, 0.4499, 0.5874], ["Nb", 0.285, 0.4945, 0.7295], ["Be", 0.9723, 0.4318, 0.6708], ["O", 0.0194, 0.3371, 0.7049], ["O", 0.3672, 0.5114, 0.8683], ["Be", 0.4235, 0.2598, 0.7204], ["O", 0.0173, 0.9671, 0.925], ["O", 0.0278, 0.3172, 0.5545], ["O", 0.385, 0.866, 0.9835], ["O", 0.1842, 0.0954, 0.874], ["Nb", 0.9685, 0.6051, 0.8364], ["O", 0.147, 0.2623, 0.8042], ["O", 0.7334, 0.1865, 0.4897], ["O", 0.085, 0.0271, 0.8032], ["Be", 0.2858, 0.4254, 0.8981], ["O", 0.4657, 0.8857, 0.7298], ["O", 0.881, 0.1329, 0.6236], ["O", 0.1914, 0.9758, 0.6808], ["O", 0.3879, 0.2444, 0.7729], ["Nb", 0.3443, 0.1323, 0.9005], ["O", 0.5288, 0.4763, 0.9301], ["O", 0.767, 0.3513, 0.8773], ["Be", 0.4892, 0.541, 0.8882], ["Be", 0.9881, 0.3106, 0.808], ["Be", 0.9374, 0.2436, 0.7318], ["Be", 0.476, 0.3524, 0.9409], ["Nb", 0.0334, 0.8085, 0.9028], ["O", 0.3751, 0.377, 0.4588], ["O", 0.1641, 0.5686, 0.6993], ["Nb", 0.6402, 0.6105, 0.8106], ["O", 0.6597, 0.1341, 0.8799], ["O", 0.6715, 0.7167, 0.4932], ["O", 0.225, 0.4884, 0.9455], ["Nb", 0.7417, 0.9395, 0.779], ["O", 0.0201, 0.7043, 0.7943], ["O", 0.0903, 0.6203, 0.8814], ["O", 0.6175, 0.258, 0.8025], ["Be", 0.162, 0.591, 0.6474], ["Be", 0.0514, 0.0143, 0.5471], ["Be", 0.128, 0.8416, 0.6791], ["O", 0.8579, 0.8704, 0.4673], ["Be", 0.2489, 0.2167, 0.7731], ["Be", 0.5158, 0.0257, 0.7206], ["O", 0.5731, 0.6958, 0.9637]]}, "structure_after_r2scan": {"lattice_angstrom": [[10.88, 0.0, 0.0], [0.0, 10.88, 0.0], [0.0, 0.0, 30.229]], "sites_fractional": [["Si", 0.9743, 0.9684, 0.4514], ["Si", 0.2626, 0.2821, 0.4505], ["Si", 0.9667, 0.4822, 0.4492], ["Si", 0.2611, 0.7642, 0.4495], ["Si", 0.4635, 0.9716, 0.4481], ["Si", 0.7803, 0.2634, 0.4433], ["Si", 0.4816, 0.4793, 0.4476], ["Si", 0.7541, 0.7735, 0.4514], ["Si", 0.1214, 0.3836, 0.4054], ["Si", 0.3624, 0.1262, 0.4079], ["Si", 0.1189, 0.8697, 0.4054], ["Si", 0.3765, 0.6275, 0.4055], ["Si", 0.625, 0.3702, 0.405], ["Si", 0.884, 0.1171, 0.4032], ["Si", 0.6195, 0.8797, 0.4047], ["Si", 0.864, 0.6296, 0.4067], ["Si", 0.0038, 0.2508, 0.3597], ["Si", 0.244, 0.9987, 0.3607], ["Si", 0.9968, 0.7453, 0.3601], ["Si", 0.25, 0.5031, 0.3599], ["Si", 0.4961, 0.2443, 0.361], ["Si", 0.7481, 0.0013, 0.3595], ["Si", 0.5011, 0.7496, 0.3596], ["Si", 0.7475, 0.4997, 0.3601], ["Si", 0.125, 0.125, 0.3149], ["Si", 0.375, 0.375, 0.3149], ["Si", 0.125, 0.625, 0.3149], ["Si", 0.375, 0.875, 0.3149], ["Si", 0.625, 0.125, 0.3149], ["Si", 0.875, 0.375, 0.3149], ["Si", 0.625, 0.625, 0.3149], ["Si", 0.875, 0.875, 0.3149], ["Si", 0.0, 0.0, 0.2699], ["Si", 0.25, 0.25, 0.2699], ["Si", 0.0, 0.5, 0.2699], ["Si", 0.25, 0.75, 0.2699], ["Si", 0.5, 0.0, 0.2699], ["Si", 0.75, 0.25, 0.2699], ["Si", 0.5, 0.5, 0.2699], ["Si", 0.75, 0.75, 0.2699], ["Si", 0.125, 0.375, 0.2249], ["Si", 0.375, 0.125, 0.2249], ["Si", 0.125, 0.875, 0.2249], ["Si", 0.375, 0.625, 0.2249], ["Si", 0.625, 0.375, 0.2249], ["Si", 0.875, 0.125, 0.2249], ["Si", 0.625, 0.875, 0.2249], ["Si", 0.875, 0.625, 0.2249], ["Si", 0.0, 0.25, 0.18], ["Si", 0.25, 0.0, 0.18], ["Si", 0.0, 0.75, 0.18], ["Si", 0.25, 0.5, 0.18], ["Si", 0.5, 0.25, 0.18], ["Si", 0.75, 0.0, 0.18], ["Si", 0.5, 0.75, 0.18], ["Si", 0.75, 0.5, 0.18], ["Si", 0.125, 0.125, 0.135], ["Si", 0.375, 0.375, 0.135], ["Si", 0.125, 0.625, 0.135], ["Si", 0.375, 0.875, 0.135], ["Si", 0.625, 0.125, 0.135], ["Si", 0.875, 0.375, 0.135], ["Si", 0.625, 0.625, 0.135], ["Si", 0.875, 0.875, 0.135], ["Si", 0.0028, 0.0026, 0.0898], ["Si", 0.2492, 0.248, 0.0893], ["Si", 0.0059, 0.4965, 0.0895], ["Si", 0.2479, 0.7494, 0.0885], ["Si", 0.5045, 0.9976, 0.0919], ["Si", 0.7563, 0.2455, 0.0895], ["Si", 0.4974, 0.5053, 0.0895], ["Si", 0.7488, 0.7473, 0.09], ["Si", 0.127, 0.3701, 0.0416], ["Si", 0.3798, 0.1191, 0.0474], ["Si", 0.128, 0.8824, 0.0435], ["Si", 0.3701, 0.6261, 0.0415], ["Si", 0.634, 0.382, 0.0483], ["Si", 0.8809, 0.1204, 0.0419], ["Si", 0.6243, 0.8751, 0.0461], ["Si", 0.8807, 0.624, 0.0461], ["Si", 0.9875, 0.262, 0.9952], ["Si", 0.2835, 0.9799, 0.9992], ["Si", 0.9743, 0.7783, 0.004], ["Si", 0.2693, 0.4749, 0.9965], ["Si", 0.4924, 0.2674, 0.0098], ["Si", 0.7634, 0.9799, 0.0002], ["Si", 0.4852, 0.7701, 0.0006], ["Si", 0.7847, 0.4747, 0.0024], ["O", 0.1357, 0.1027, 0.5768], ["Be", 0.1259, 0.3008, 0.687], ["Be", 0.1791, 0.9745, 0.8426], ["O", 0.9603, 0.4499, 0.9134], ["Be", 0.5723, 0.6571, 0.5153], ["Be", 0.3689, 0.558, 0.8198], ["Be", 0.4633, 0.2213, 0.8059], ["O", 0.543, 0.4695, 0.5842], ["O", 0.8916, 0.6932, 0.718], ["O", 0.2022, 0.2571, 0.4975], ["O", 0.8719, 0.3581, 0.9884], ["O", 0.0404, 0.7289, 0.9588], ["Nb", 0.6155, 0.1381, 0.5258], ["O", 0.0797, 0.8647, 0.7289], ["O", 0.0395, 0.0229, 0.4944], ["O", 0.2932, 0.5637, 0.6185], ["Be", 0.5423, 0.5256, 0.7083], ["O", 0.1805, 0.1033, 0.739], ["Nb", 0.7472, 0.2506, 0.8371], ["O", 0.2567, 0.3365, 0.7066], ["O", 0.3896, 0.3745, 0.9911], ["Be", 0.6125, 0.5812, 0.947], ["Be", 0.5403, 0.0651, 0.8634], ["Be", 0.1214, 0.6199, 0.519], ["O", 0.5027, 0.5009, 0.798], ["O", 0.3544, 0.3102, 0.9127], ["Be", 0.527, 0.4218, 0.5363], ["Be", 0.1756, 0.337, 0.537], ["Be", 0.1001, 0.0922, 0.9305], ["Nb", 0.9688, 0.7784, 0.6086], ["O", 0.5544, 0.9668, 0.8243], ["O", 0.4997, 0.696, 0.5586], ["O", 0.1533, 0.3949, 0.8767], ["O", 0.8989, 0.7752, 0.8675], ["O", 0.588, 0.5559, 0.6556], ["O", 0.8589, 0.3008, 0.7823], ["Be", 0.0219, 0.3244, 0.8982], ["O", 0.9961, 0.5398, 0.4991], ["O", 0.0182, 0.4663, 0.8137], ["O", 0.9983, 0.9313, 0.5767], ["O", 0.9592, 0.2466, 0.8571], ["O", 0.4801, 0.3908, 0.7215], ["Be", 0.4837, 0.7678, 0.6982], ["Nb", 0.7506, 0.6569, 0.6904], ["O", 0.0382, 0.5003, 0.6285], ["O", 0.8709, 0.8989, 0.7619], ["O", 0.806, 0.4598, 0.5739], ["O", 0.6186, 0.0332, 0.7356], ["O", 0.1086, 0.7379, 0.6455], ["Be", 0.7531, 0.1547, 0.6139], ["O", 0.7015, 0.0454, 0.9588], ["O", 0.1755, 0.4996, 0.5447], ["O", 0.7952, 0.5839, 0.8172], ["Nb", 0.9813, 0.4798, 0.5638], ["Nb", 0.0249, 0.0149, 0.7549], ["Be", 0.077, 0.169, 0.8395], ["O", 0.7771, 0.0777, 0.812], ["Nb", 0.0352, 0.0581, 0.629], ["Nb", 0.6912, 0.4326, 0.6196], ["O", 0.86, 0.8667, 0.9879], ["O", 0.9672, 0.9107, 0.6567], ["O", 0.747, 0.5253, 0.952], ["Nb", 0.4569, 0.6345, 0.6122], ["Be", 0.1925, 0.2174, 0.6013], ["Be", 0.0918, 0.5127, 0.9095], ["Be", 0.2578, 0.0657, 0.6961], ["O", 0.6348, 0.7761, 0.6964], ["Be", 0.541, 0.3891, 0.7697], ["O", 0.4291, 0.6202, 0.7154], ["O", 0.3946, 0.1169, 0.698], ["O", 0.871, 0.3711, 0.4622], ["O", 0.8211, 0.7113, 0.6279], ["Be", 0.6107, 0.1222, 0.933], ["O", 0.4794, 0.0413, 0.9134], ["O", 0.6839, 0.2718, 0.631], ["O", 0.8114, 0.482, 0.6647], ["O", 0.6625, 0.5574, 0.7368], ["O", 0.5421, 0.2391, 0.9584], ["O", 0.9343, 0.1308, 0.726], ["O", 0.5347, 0.2831, 0.5315], ["Nb", 0.4262, 0.8652, 0.7945], ["O", 0.4272, 0.1567, 0.8479], ["O", 0.0421, 0.226, 0.9447], ["O", 0.5219, 0.0215, 0.4957], ["O", 0.2576, 0.4935, 0.7905], ["O", 0.1983, 0.7052, 0.4921], ["O", 0.5829, 0.6339, 0.8649], ["O", 0.24, 0.0631, 0.9547], ["Be", 0.1536, 0.4118, 0.8231], ["O", 0.4437, 0.7673, 0.647], ["Be", 0.8216, 0.451, 0.9146], ["O", 0.6325, 0.7878, 0.7861], ["O", 0.2595, 0.324, 0.5821], ["O", 0.1653, 0.861, 0.8719], ["Be", 0.9666, 0.7806, 0.7487], ["O", 0.366, 0.8667, 0.4644], ["O", 0.684, 0.0851, 0.5776], ["O", 0.2966, 0.9571, 0.8113], ["O", 0.3931, 0.7072, 0.8079], ["O", 0.0242, 0.6727, 0.5629], ["O", 0.5295, 0.5217, 0.4988], ["O", 0.1315, 0.2098, 0.648], ["Be", 0.2517, 0.4624, 0.5853], ["Nb", 0.302, 0.5002, 0.73], ["Be", 0.9529, 0.4468, 0.668], ["O", 0.9977, 0.3528, 0.7026], ["O", 0.3582, 0.5239, 0.8689], ["Be", 0.387, 0.2565, 0.7191], ["O", 0.0136, 0.9811, 0.9262], ["O", 0.026, 0.326, 0.5547], ["O", 0.3806, 0.8728, 0.9833], ["O", 0.1808, 0.1118, 0.8762], ["Nb", 0.9672, 0.6283, 0.8333], ["O", 0.1294, 0.2679, 0.8025], ["O", 0.7413, 0.1854, 0.4886], ["O", 0.0591, 0.0344, 0.8153], ["Be", 0.2773, 0.4366, 0.8985], ["O", 0.4328, 0.8832, 0.7303], ["O", 0.8873, 0.1371, 0.6255], ["O", 0.1819, 0.9818, 0.6644], ["O", 0.3665, 0.2376, 0.7714], ["Nb", 0.3427, 0.1432, 0.9031], ["O", 0.5241, 0.4842, 0.9287], ["O", 0.756, 0.38, 0.8752], ["Be", 0.4823, 0.5529, 0.8879], ["Be", 0.9743, 0.3305, 0.8117], ["Be", 0.9182, 0.2722, 0.7358], ["Be", 0.4679, 0.3623, 0.9412], ["Nb", 0.0295, 0.8231, 0.9044], ["O", 0.3761, 0.3795, 0.4599], ["O", 0.1802, 0.5682, 0.6987], ["Nb", 0.6338, 0.623, 0.8075], ["O", 0.6532, 0.1543, 0.8785], ["O", 0.6778, 0.7203, 0.493], ["O", 0.2183, 0.4978, 0.9458], ["Nb", 0.7085, 0.9572, 0.7789], ["O", 0.0282, 0.7183, 0.7896], ["O", 0.0839, 0.6323, 0.8798], ["O", 0.5964, 0.2806, 0.799], ["Be", 0.1534, 0.5979, 0.6478], ["Be", 0.0663, 0.021, 0.5419], ["Be", 0.1043, 0.8628, 0.6772], ["O", 0.862, 0.8729, 0.4663], ["Be", 0.2273, 0.2074, 0.7717], ["Be", 0.4844, 0.0195, 0.7159], ["O", 0.5636, 0.7031, 0.9627]]}, "definitions": "The barrier for holes is the channel's valence edge less the insulator's, and that for electrons is the insulator's conduction edge less the channel's. By our own rule, the glass's valence edge passes over one filled level for every 20 anions, which in oxides usually puts it 0.2 to 0.7 eV under the highest, and with nitrogen can put it further. Its conduction edge passes over up to as many empty levels that are spread over fewer than ten atoms.", "notes_on_the_results": {"why_null": "Most of this design's stacks have no gap, so charge can cross their interfaces and pin the line-up. The mean barriers are left null, as are those of each stack with no gap."}, "run_times": ["r²SCAN and HSE06 on the channel's crystal in our DFT code (8 atoms): 26 s on 16 vCPUs (Intel Xeon).", "melt, quench and vibrations of the glass with PET-MAD, 6 runs (130 atoms): 1,190 to 4,133 s each on 4 vCPUs (AMD EPYC, Intel Xeon).", "r²SCAN relaxation of the glass in our DFT code, 6 runs (130 atoms): 104 to 1,177 s each on 16 vCPUs (AMD EPYC, Intel Xeon).", "levels of the glass in our DFT code, once with HSE06 and twice with dielectric-dependent PBE0, 6 runs (130 atoms): 264 to 456 s each on 16 vCPUs (AMD EPYC, Intel Xeon).", "melt and quench of the insulator on the channel with PET-MAD, 10 runs (234 atoms): 614 to 2,981 s each on 16 vCPUs (AMD EPYC, Intel Xeon).", "r²SCAN relaxation of the stack in our DFT code, 10 runs (234 atoms): 98 to 318 s each on 16 vCPUs (AMD EPYC, Intel Xeon)."]}